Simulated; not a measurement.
{"step": "TaH(Cp)* → Ta(Cp)* + H*", "abbreviations": {"Cp": "cyclopentadienyl, C5H5"}, "face": "ε-TaN(10-11)", "about": "Part of a network of reactions for the thermal atomic layer deposition of TaN on itself. The slab was cut from the crystal at rev-vdW-DF2's lattice (a = 5.210, c = 2.913 Å), and is 9.2 Å thick, with its lowest 58% of atoms held and N outermost. In rev-vdW-DF2 it had the lowest surface energy of 12 endings with the film's own formula, of 4 low-index faces that aren't polar, each in its smallest cell. In rev-vdW-DF2's tests of this slab with Cl, CO and an adatom, a finer k-mesh than the energies' moved an energy of adsorption by up to 0.02 eV (0.7%), a wider cell (where the site was the same) by 0.006 eV (0.3%), and more held layers by 0.03 eV (1.1%), where the percentages are of those energies' mean size. Vibrations are taken on a rigid slab, so by the reduced mass the stretch of a bond to one of its N, other than H's, can be a quarter or more too low. The film is taken to be this form of the crystal, though it may grow in another, or be amorphous.", "method": "Plane-wave PAW DFT in our DFT code. rev-vdW-DF2 made the structures and vibrations, from starts that learned potentials proposed, and r²SCAN+rVV10, optB88-vdW and RPBE are single points on those structures. optB88-vdW is close kin to rev-vdW-DF2, so their agreement shows little, and RPBE has no dispersion, so it binds large fragments too weakly. A star marks what is adsorbed. Each fragment is alone in its cell on a clean face, where a film that grows is crowded and rough. Energies are electronic, with no zero-point energy unless they say so. The slab is Ta48N48, with its lowest 56 atoms held, in a cell of 1.12 nm² by 27.5 Å, with a dipole correction. Its k-mesh is 2×2 shifted for structures and 3×3 shifted for energies, which are extrapolated from a Gaussian smearing of 0.2 eV. Each energy had a search for lower electronic states. rev-vdW-DF2's also tested for a magnet, and the other methods have spin only where it found one. Wavenumbers are with the slab held still, so by the reduced mass the stretch of a bond to one of its atoms is too low, by up to about half where that atom is much the lighter. Reactants and products are each at their lowest found, and apart, from runs that aren't among those timed here. Atoms count as bonded within 1.22 times the sum of their covalent radii plus 0.1 Å, and hollows of different stacking aren't told apart.", "search": "The learned potential PET-MAD began 18 scans and 40 guesses with the bonds half made, and refined the lowest, which it also tried at 24 other places. Another learned potential climbed from 32 copies of the lowest tops. DFT tried 2 of the lowest paths, and a lower one may exist. Moves between sites and conformers are taken to be faster than the step. One calculator jumped between all these structures, which is the likely cause of any warning on its trajectory's energy.", "known_errors": ["Against 15 barriers of small molecules on Ru, Rh, Ir and NiAl, derived from measurements (three are those of functionals that match molecular beams, one of them RPBE), the mean absolute error was 0.41 eV (46% of the mean size) in rev-vdW-DF2, 0.50 (55%) in r²SCAN+rVV10, 0.35 (39%) in optB88-vdW and 0.16 (18%) in RPBE. On average rev-vdW-DF2 put the 7 from the gas 0.56 eV (77%) too low, the 5 splittings on the surface 0.29 eV (31%) too low and the 3 recombinations 0.28 eV (22%) too high. In rev-vdW-DF2, 29 differences between them of over 0.2 eV (0.87 on average) were 58% off, and 86% had the right sign. So rev-vdW-DF2 missed our pass mark (0.2 eV and 25%, with differences under 50% off and 85% right in sign). RPBE met it. Trends between faces are barely tested. No measured case had a halogen, a precursor or a large ligand, or was on Mo or a silicide.", "In all 26 whole reactions that were checked against tabulated enthalpies (of metal halides, carbonyls and RuO₄), all four methods put the way from the gaseous precursor to the film too far uphill, by a mean 1.6 to 1.9 eV a molecule (47% to 57% of the mean size). Their spread doesn't show this error, and how it's shared among the steps is unknown.", "A random 162 steps were searched again on PET-MAD alone, about three times as hard and from another seed. In rev-vdW-DF2 its top was over 0.1 eV lower (about 14% of a typical barrier) in 24, and that much higher in 11. Only 10 of the lower ones were converged saddles that lead to the products, and those were at most 0.5 eV lower.", "As a test of the program alone, VASP made r²SCAN+rVV10 single points on the same structures for 1099 steps of smaller fragments without spin. Its barriers differed from our DFT code's by a mean 0.004 eV (0.6% of their mean size), and by at most 0.03."], "outcome": "The top is a saddle that was converged on DFT's forces, with a negative curvature along its mode. DFT relaxations from its two sides gave the structures before and after it. Those could stop at 0.05 eV/Å, so either may be a shelf and no true minimum.", "top_above_the_reactants_eV": {"rev-vdW-DF2": 0.56, "r²SCAN+rVV10": 0.6, "optB88-vdW": 0.57, "RPBE": 0.56, "range": "0.04 eV, 7% of their mean size (0.04 eV without RPBE)"}, "reaction_energy_eV": {"rev-vdW-DF2": -0.08, "r²SCAN+rVV10": -0.06, "optB88-vdW": -0.04, "RPBE": 0.07, "range": "0.15 eV, of values near zero (0.04 eV without RPBE)", "signs": "differ, but only by RPBE's"}, "rates": {"about": "By transition-state theory, at kT/h over the highest in free energy of the top and the two sides, with no tunnelling, diffusion or count of equivalent paths. Where two fragments meet, a constant is per site, and is to be multiplied by both coverages. The adsorbate's atoms vibrate harmonically on a rigid slab, with imaginary modes and those under 50 cm⁻¹ raised to that, which understates the entropy of what is loosely bound.", "°C": [200, 300, 400], "forward": {"rev-vdW-DF2_zero_point_change_to_the_top_eV": -0.08, "rev-vdW-DF2_prefactor_over_the_top_at_300_°C_per_s": "1.2e+13", "log10_rate_constant_per_s": {"rev-vdW-DF2": [8.0, 8.9, 9.6], "r²SCAN+rVV10": [7.5, 8.5, 9.2], "optB88-vdW": [7.8, 8.8, 9.5], "RPBE": [7.9, 8.9, 9.6], "range": [0.5, 0.4, 0.4], "range_without_RPBE": [0.5, 0.4, 0.4]}}, "backward": {"rev-vdW-DF2_zero_point_change_to_the_top_eV": -0.05, "rev-vdW-DF2_prefactor_over_the_top_at_300_°C_per_s": "1.9e+13", "log10_rate_constant_per_s": {"rev-vdW-DF2": [6.9, 8.1, 8.9], "r²SCAN+rVV10": [6.6, 7.8, 8.7], "optB88-vdW": [7.1, 8.3, 9.1], "RPBE": [8.5, 9.4, 10.0], "range": [1.9, 1.6, 1.3], "range_without_RPBE": [0.5, 0.5, 0.4]}}}, "in_rev-vdW-DF2": {"apart": {"TaH(Cp)*": "Ta to 2 N and 4 Ta; H to 1 Ta", "Ta(Cp)*": "Ta to 2 N and 4 Ta; C to 1 Ta", "H*": "H to 2 Ta"}, "along_the_path": {"before": {"eV_against_the_top_on_the_structures_mesh": -0.55, "parting_Ta1–H12_Å": 1.9, "bonded": "Ta to 2 N and 4 Ta; H to 1 Ta"}, "top": {"eV_against_the_top_on_the_structures_mesh": 0.0, "parting_Ta1–H12_Å": 2.63, "bonded": "Ta to 2 N and 4 Ta; H to 2 Ta"}, "after": {"eV_against_the_top_on_the_structures_mesh": -0.13, "parting_Ta1–H12_Å": 3.26, "bonded": "Ta to 2 N and 4 Ta; C to 1 Ta; H to 3 Ta"}}, "at_the_top": {"bonds_to_the_slab_Å": {"Ta1–N(s)": [2.08, 2.1], "Ta1–Ta(s)": [2.83, 2.89, 3.15, 3.21], "H12–Ta(s)": [1.99, 2.17]}, "own_bonds_Å": {"Ta1–C2": 2.38, "Ta1–C4": 2.4, "C2–C4": 1.43, "Ta1–C6": 2.44, "C4–C6": 1.42, "Ta1–C8": 2.42, "C6–C8": 1.42, "Ta1–C10": 2.41, "C2–C10": 1.43, "C8–C10": 1.43}, "bader_charge_e": 0.34, "bader_charges_e": {"Ta1": 1.33, "C2": -0.18, "C4": -0.16, "C6": -0.14, "C8": -0.15, "C10": -0.16}, "work_function_eV": {"clean": 4.28, "with_it": 4.01}, "d_band_centre_of_the_bonded_atoms_when_clean_eV": 0.95, "largest_move_of_a_slab_atom_Å": 0.18, "wavenumbers_cm-1": "451i 32 47 62 116 142 155 293 308 316 588 592 766 771 777 784 819 831 851 870 991 996 1046 1050 1103 1238 1243 1343 1350 1409 1413 3135 3137 3148 3153 3162", "structure_Å": "Ta1 0.00 0.00 1.01; C2 0.27 1.13 3.09; H3 0.31 2.22 3.09; C4 -0.91 0.33 3.21; H5 -1.92 0.71 3.32; C6 -0.52 -1.03 3.15; H7 -1.19 -1.89 3.18; C8 0.89 -1.08 2.98; H9 1.50 -1.98 2.91; C10 1.39 0.26 2.95; H11 2.43 0.55 2.87; H12 1.70 1.90 0.37; Ta(s) -1.73 0.10 -1.30; Ta(s) 0.26 2.65 -0.79; Ta(s) 0.27 -2.53 -0.86; N(s) 0.30 0.58 -0.96; Ta(s) 2.40 0.05 -0.50; N(s) -1.24 -1.44 0.13"}}, "run_times": ["a search for a fragment's poses with the learned potential PET-MAD (108 atoms): 935 s on 16 vCPUs (Intel Xeon).", "a search for a step's saddles with the learned potential PET-MAD (108 atoms): 980 s on 16 vCPUs (Intel Xeon).", "rev-vdW-DF2 search for a saddle and its ends in our DFT code, with the learned potential PET-MAD choosing the steps, 2 runs (108 atoms): 2,490 to 3,561 s each on 16 vCPUs (Intel Xeon).", "rev-vdW-DF2 relaxation of a slab in our DFT code (96 atoms): 72 s on 16 vCPUs (AMD EPYC).", "rev-vdW-DF2 single point on a slab in our DFT code, with a search for lower electronic states, 3 runs (96 to 108 atoms): 88 to 811 s each on 16 vCPUs (AMD EPYC, Intel Xeon).", "r²SCAN+rVV10 single point on a slab in our DFT code, with a search for lower electronic states, 2 runs (96 to 108 atoms): 280 to 320 s each on 16 vCPUs (AMD EPYC).", "optB88-vdW single point on a slab in our DFT code, with a search for lower electronic states, 2 runs (96 to 108 atoms): 127 to 161 s each on 16 vCPUs (Intel Xeon).", "RPBE single point on a slab in our DFT code, with a search for lower electronic states, 2 runs (96 to 108 atoms): 103 to 380 s each on 16 vCPUs (Intel Xeon).", "searches for saddles and their ends with a learned potential, and not DFT (108 atoms): 14 s on one shared H100.", "rev-vdW-DF2 force constants of an adsorbate by finite differences in our DFT code, 2 runs (108 atoms): 1,660 to 2,731 s each on 16 vCPUs (Intel Xeon)."]}